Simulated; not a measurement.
{"material": "amorphous SiO₂/largely crystalline HfO₂ with an oxide layer of Eu", "family": "dipole layers between amorphous silica and largely crystalline hafnia", "design": {"dopant": "Eu", "codopant": null, "share": 50}, "added_cations_1e14_per_cm2": {"Eu": 7.26}, "method": "Learned potentials made this structure. NEP89 quenched the two films, and PET-MAD relaxed them, and then, with every mass set to 25 u, melted the middle of the stack at 5000 K, held it at 3200 K for 4.5 ps, cooled it to 1400 K in 9 ps and then to 100 K, and relaxed it. r²SCAN in VASP at 420 eV (PAW, Γ point, dipole correction) then relaxed it for up to 12 steps, towards 0.12 eV/Å. Atoms tagged 0 stayed where the potentials put them, and those tagged 2 moved as one body. A threshold shift is the vacuum step of a blank, which is the same stack with a layer of HfO₂, less this stack's. The learned potential is poor for open 4f shells, so it melted Y in place of Eu, and only the DFT relaxation tells the two apart. There Eu is trivalent, with its 4f electrons held in the core, so their levels are left out of the gap. Our DFT code has no PAW file of Eu, Gd or Yb with 4f in the core, so VASP calculated these cells. The undoped ones are our DFT code's.", "check_against_measurements": "This method missed its check: for six elements, differences between mean shifts were 0.32 V off, where 0.25 was allowed and predicting no change gives 0.44. That supports a large change's direction, and not its size. The other quantities are unchecked. No measured shift was compared for Eu.", "limits": "There is no silicon channel, gate metal or fixed charge, and the layer was put at the interface by hand. The potentials have no explicit long-range electrostatics. PET-MAD's energies favour large dipoles more than r²SCAN's do, so it probably exaggerates differences between layers. The slab's free faces can set its gap. The melt's height is fixed by an assumed volume for each oxide, which the added thickness mostly repeats.", "note": "This is one small glass. Its step scatters from glass to glass by 0.6 to 1.2 V, depending on the layer, so only the mean of many is a prediction. A state's shares are of its weight inside VASP's PAW spheres, and another division would give other shares.", "zero_of_the_shifts": "The blank only adds HfO₂ to HfO₂, which should shift nothing, yet its vacuum step lies 0.26 ± 0.05 V from that of the stack with no layer, for an unknown cause. So the zero of these shifts is unsure by about that much, and those from the blank were mostly more negative than the measured ones.", "threshold_shift_of_all_cells_V": {"mean": -0.406, "standard_error": 0.071, "cells": 128, "mean_from_the_stack_with_no_layer": -0.141}, "r2SCAN": {"vacuum_step_hafnia_less_silica_eV": 0.146, "slab_gap_eV": 4.21, "highest_filled_state_shares": {"Si": 0.0, "O": 0.91, "Hf": 0.06, "Eu": 0.03}, "lowest_empty_state_shares": {"Si": 0.0, "O": 0.18, "Hf": 0.63, "Eu": 0.18}, "threshold_shift_V": -0.543, "largest_force_left_eV_per_angstrom": 0.058, "dopants": {"Eu": {"effective_coordination_number": 5.41, "oxygen_bond_angstrom": 2.306, "share_of_its_oxygens_on_Si": 0.4, "share_of_its_oxygens_on_Hf": 0.6}}, "Si_O_Si_bridges": 42, "oxygens_on_one_Si": 12, "O_O_bonds": 0}, "structure_from_the_learned_potentials": {"cell_angstrom": [10.5, 10.5, 30.0], "elements": "Si O O Si Si Si Si O O Si Si O Si O O O O O O Si O O Si O O O O Si O Si O Si O O O O O O Si O O O Si O Si O Si Si O Si O Si Si O O Si O O O O O O O Si O Si O O O O O O O O O O Hf O O O O O O Hf Hf O Hf Hf Hf Hf O Hf O O Hf Hf Hf O O O O O O Hf Hf O O O O O O O Hf O O Hf O O O O O Hf O Hf O O O O O O O Hf O Hf O Hf Hf O O O Hf O Hf Hf Eu O O Eu O Eu O O Eu O O O Eu O O Eu Eu Eu O O", "tags": "11100111110010101000110110011010100010101011100001110010100110110111010111121121121111111211121121112122112111212211122121112212122112112111221111111111111111111111", "positions_angstrom": [[9.192, 9.425, 13.833], [4.502, 4.68, 10.631], [4.755, 1.403, 12.267], [3.596, 3.694, 6.496], [5.059, 10.08, 8.316], [8.882, 2.984, 11.504], [0.389, 6.897, 13.816], [8.326, 3.361, 12.995], [2.174, 2.082, 15.222], [2.344, 6.757, 11.609], [6.963, 6.134, 8.083], [6.933, 4.547, 8.374], [9.266, 10.356, 11.002], [4.485, 0.013, 5.106], [7.978, 1.597, 15.173], [4.47, 0.942, 7.62], [2.01, 1.356, 12.468], [0.477, 1.61, 7.763], [4.698, 9.013, 7.168], [1.615, 8.083, 6.955], [5.764, 5.009, 13.038], [10.18, 5.733, 9.253], [4.222, 6.594, 6.449], [10.32, 3.648, 11.134], [5.311, 1.549, 15.06], [10.227, 4.294, 7.105], [6.672, 10.283, 8.482], [4.341, 8.772, 11.059], [3.354, 3.617, 12.766], [5.058, 1.201, 6.102], [8.028, 6.85, 11.884], [3.952, 9.093, 5.704], [10.13, 10.459, 9.644], [4.401, 7.62, 5.168], [2.312, 8.982, 5.746], [0.42, 6.954, 6.882], [3.473, 6.18, 12.671], [8.428, 6.353, 7.381], [4.301, 3.387, 9.605], [5.656, 6.439, 7.191], [3.114, 7.76, 10.627], [4.059, 3.789, 8.044], [3.367, 2.104, 11.978], [3.237, 2.438, 10.372], [7.121, 3.226, 9.221], [4.502, 2.638, 5.652], [7.608, 0.792, 7.584], [0.862, 3.185, 7.58], [8.03, 2.126, 8.455], [7.327, 7.789, 10.817], [9.874, 10.329, 15.039], [0.572, 4.657, 10.091], [9.959, 5.845, 7.621], [2.048, 3.235, 6.48], [8.763, 1.379, 11.339], [10.395, 0.1, 8.017], [7.073, 7.113, 9.359], [1.39, 3.783, 9.007], [3.802, 5.15, 5.848], [4.424, 9.778, 9.774], [5.799, 8.118, 11.28], [8.996, 0.065, 7.154], [1.533, 6.786, 14.988], [4.401, 4.816, 12.279], [0.916, 9.347, 7.756], [8.731, 2.859, 14.511], [5.706, 2.57, 9.576], [8.119, 9.248, 10.758], [6.688, 1.162, 6.267], [1.645, 5.504, 10.931], [2.917, 7.122, 7.364], [7.842, 3.724, 10.557], [3.584, 10.237, 20.7], [2.461, 4.782, 17.8], [10.133, 7.051, 17.712], [6.752, 0.251, 24.894], [6.249, 2.785, 16.247], [2.637, 0.8, 18.156], [8.682, 6.028, 23.254], [10.316, 2.567, 14.352], [7.607, 1.862, 17.655], [9.946, 3.987, 22.513], [9.212, 2.114, 20.231], [9.047, 0.567, 16.916], [0.602, 3.591, 18.174], [6.517, 4.531, 18.099], [7.806, 3.05, 19.307], [4.208, 8.412, 19.846], [0.218, 2.353, 21.528], [5.279, 5.828, 23.764], [8.997, 7.162, 20.986], [5.604, 2.418, 21.99], [4.963, 4.26, 15.918], [3.592, 9.419, 23.722], [6.91, 10.191, 20.095], [10.328, 5.94, 22.017], [7.618, 7.606, 22.548], [6.827, 4.042, 20.718], [8.036, 4.069, 15.386], [4.284, 5.007, 19.951], [6.664, 4.829, 24.738], [9.667, 7.895, 14.132], [0.384, 7.529, 23.018], [5.512, 9.87, 23.704], [9.205, 8.218, 19.025], [6.274, 8.415, 20.79], [7.426, 2.694, 22.805], [6.216, 6.169, 21.993], [4.814, 2.166, 17.582], [8.786, 9.807, 20.392], [2.004, 2.491, 22.639], [5.282, 9.926, 18.741], [2.756, 0.563, 22.467], [6.077, 7.898, 23.874], [10.359, 9.782, 17.93], [6.238, 5.81, 19.982], [3.561, 7.532, 21.433], [6.397, 0.283, 22.087], [4.638, 4.115, 22.741], [9.336, 4.319, 18.733], [3.525, 6.559, 24.266], [2.998, 4.208, 21.358], [1.309, 3.643, 20.173], [1.117, 0.816, 14.136], [8.56, 9.285, 23.166], [9.904, 0.819, 22.609], [3.885, 2.388, 20.802], [8.916, 2.415, 24.844], [7.274, 6.816, 15.693], [1.852, 5.654, 22.232], [4.472, 1.305, 23.291], [4.285, 1.233, 19.23], [2.634, 8.444, 18.544], [8.194, 0.944, 23.725], [7.634, 9.534, 13.707], [10.22, 9.387, 21.92], [8.318, 4.07, 23.939], [1.128, 0.638, 20.739], [0.286, 4.663, 16.486], [7.836, 9.54, 17.881], [2.475, 7.687, 23.022], [1.47, 9.618, 22.77], [1.403, 9.998, 19.12], [4.424, 5.191, 17.532], [3.438, 8.044, 14.449], [10.417, 1.902, 17.432], [10.011, 9.994, 12.475], [8.56, 5.612, 17.069], [10.292, 5.422, 13.658], [6.162, 8.18, 16.928], [0.51, 8.479, 20.211], [7.652, 6.888, 18.73], [1.695, 6.795, 17.213], [6.244, 1.642, 20.022], [3.888, 6.795, 16.358], [4.042, 9.234, 12.592], [5.734, 0.034, 13.567], [1.283, 7.526, 12.576], [4.952, 9.336, 15.417], [7.639, 5.792, 13.686], [1.38, 4.126, 14.707], [3.629, 0.713, 16.136], [5.09, 6.994, 18.602], [2.236, 9.869, 14.913]]}, "structure_after_r2SCAN": {"cell_angstrom": [10.5, 10.5, 30.0], "elements": "Si O O Si Si Si Si O O Si Si O Si O O O O O O Si O O Si O O O O Si O Si O Si O O O O O O Si O O O Si O Si O Si Si O Si O Si Si O O Si O O O O O O O Si O Si O O O O O O O O O O Hf O O O O O O Hf Hf O Hf Hf Hf Hf O Hf O O Hf Hf Hf O O O O O O Hf Hf O O O O O O O Hf O O Hf O O O O O Hf O Hf O O O O O O O Hf O Hf O Hf Hf O O O Hf O Hf Hf Eu O O Eu O Eu O O Eu O O O Eu O O Eu Eu Eu O O", "tags": "11100111110010101000110110011010100010101011100001110010100110110111010111121121121111111211121121112122112111212211122121112212122112112111221111111111111111111111", "positions_angstrom": [[9.328, 9.366, 13.8], [4.513, 4.641, 10.592], [4.848, 1.416, 12.165], [3.596, 3.694, 6.496], [5.059, 10.08, 8.316], [8.899, 2.937, 11.482], [0.505, 6.837, 13.756], [8.402, 3.299, 12.989], [2.318, 1.998, 15.157], [2.42, 6.714, 11.559], [6.963, 6.134, 8.083], [6.933, 4.547, 8.374], [9.337, 10.332, 10.995], [4.485, 0.013, 5.106], [8.122, 1.488, 15.11], [4.47, 0.942, 7.62], [2.098, 1.263, 12.432], [0.477, 1.61, 7.763], [4.698, 9.013, 7.168], [1.615, 8.083, 6.955], [5.828, 4.956, 12.956], [10.18, 5.734, 9.251], [4.222, 6.594, 6.449], [10.315, 3.62, 11.088], [5.468, 1.51, 15.022], [10.227, 4.294, 7.105], [6.672, 10.283, 8.482], [4.39, 8.766, 11.033], [3.403, 3.556, 12.732], [5.058, 1.201, 6.102], [8.114, 6.824, 11.789], [3.952, 9.093, 5.704], [10.193, 10.485, 9.642], [4.401, 7.62, 5.168], [2.312, 8.982, 5.746], [0.42, 6.954, 6.882], [3.523, 6.104, 12.629], [8.428, 6.353, 7.381], [4.301, 3.348, 9.581], [5.656, 6.439, 7.191], [3.241, 7.675, 10.577], [4.059, 3.789, 8.044], [3.419, 2.046, 11.926], [3.229, 2.399, 10.329], [7.113, 3.22, 9.218], [4.502, 2.638, 5.652], [7.608, 0.792, 7.584], [0.862, 3.185, 7.58], [8.03, 2.126, 8.455], [7.384, 7.799, 10.785], [10.018, 10.256, 15.006], [0.573, 4.654, 10.085], [9.959, 5.845, 7.621], [2.048, 3.235, 6.48], [8.781, 1.33, 11.347], [10.395, 0.1, 8.017], [7.028, 7.132, 9.342], [1.39, 3.783, 9.007], [3.802, 5.15, 5.848], [4.424, 9.775, 9.759], [5.891, 8.214, 11.305], [8.996, 0.065, 7.154], [1.638, 6.709, 14.933], [4.452, 4.751, 12.236], [0.916, 9.347, 7.756], [8.877, 2.761, 14.473], [5.706, 2.536, 9.538], [8.207, 9.227, 10.695], [6.688, 1.162, 6.267], [1.667, 5.483, 10.906], [2.917, 7.122, 7.364], [7.821, 3.676, 10.575], [3.735, 10.18, 20.591], [2.66, 4.585, 17.66], [10.271, 7.096, 17.622], [6.913, 0.189, 24.788], [6.429, 2.719, 16.202], [2.756, 0.842, 18.154], [8.843, 5.965, 23.148], [10.457, 2.493, 14.258], [7.771, 1.795, 17.601], [10.107, 3.925, 22.407], [9.411, 2.027, 20.104], [9.2, 0.507, 16.875], [0.777, 3.49, 18.102], [6.711, 4.461, 18.057], [7.99, 2.995, 19.24], [4.399, 8.376, 19.768], [0.377, 2.286, 21.445], [5.441, 5.765, 23.658], [9.172, 7.111, 20.908], [5.764, 2.359, 21.912], [5.245, 4.241, 15.828], [3.754, 9.356, 23.616], [7.08, 10.159, 19.981], [10.487, 5.877, 21.93], [7.78, 7.543, 22.442], [7.034, 3.988, 20.649], [8.212, 3.956, 15.375], [4.453, 4.863, 19.862], [6.826, 4.766, 24.632], [9.797, 7.836, 14.086], [0.546, 7.466, 22.912], [5.673, 9.808, 23.598], [9.351, 8.186, 18.971], [6.407, 8.404, 20.674], [7.587, 2.632, 22.698], [6.381, 6.127, 21.883], [4.971, 2.207, 17.547], [8.933, 9.738, 20.349], [2.165, 2.428, 22.533], [5.418, 9.918, 18.631], [2.918, 0.5, 22.361], [6.239, 7.836, 23.768], [10.513, 9.809, 17.925], [6.381, 5.71, 19.898], [3.703, 7.472, 21.309], [6.559, 0.221, 21.981], [4.799, 4.052, 22.635], [9.537, 4.248, 18.7], [3.687, 6.496, 24.16], [3.144, 4.114, 21.296], [1.474, 3.58, 20.085], [1.236, 0.744, 14.112], [8.722, 9.222, 23.059], [10.066, 0.757, 22.503], [4.035, 2.303, 20.75], [9.078, 2.352, 24.738], [7.406, 6.758, 15.595], [2.014, 5.591, 22.126], [4.634, 1.242, 23.184], [4.452, 1.209, 19.164], [2.832, 8.446, 18.446], [8.356, 0.881, 23.619], [7.773, 9.438, 13.663], [10.379, 9.316, 21.848], [8.48, 4.008, 23.833], [1.312, 0.597, 20.673], [0.452, 4.648, 16.474], [7.99, 9.51, 17.87], [2.637, 7.624, 22.916], [1.632, 9.555, 22.664], [1.587, 9.944, 19.079], [4.604, 5.058, 17.462], [3.559, 7.961, 14.385], [10.553, 1.883, 17.244], [10.118, 9.956, 12.434], [8.739, 5.562, 17.005], [10.414, 5.364, 13.566], [6.288, 8.115, 16.874], [0.675, 8.423, 20.127], [7.79, 6.862, 18.68], [1.864, 6.696, 17.197], [6.409, 1.604, 19.95], [4.054, 6.676, 16.299], [4.047, 9.246, 12.534], [5.875, 0.005, 13.467], [1.385, 7.51, 12.526], [5.085, 9.288, 15.328], [7.754, 5.713, 13.618], [1.574, 4.078, 14.646], [3.775, 0.616, 16.122], [5.198, 6.885, 18.562], [2.328, 9.788, 14.876]]}, "run_times": ["melt and quench of 2 cells with the learned potential PET-MAD, 64 runs (164 atoms): 2,331 to 5,099 s each on 4 vCPUs (AMD EPYC, Intel Xeon).", "r²SCAN relaxation in VASP, 128 runs (164 atoms): 930 to 4,250 s each on 16 vCPUs (AMD EPYC, Intel Xeon).", "HSE06 single point in VASP, 4 runs (164 atoms): 1,273 to 1,551 s each on 16 vCPUs (AMD EPYC)."]}